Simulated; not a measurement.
{"material": "amorphous Ge₂₀As₁₃Te₆₇", "family": "selector and phase-change alloys", "design": {"base": "Te", "second": "Ge", "second_percent": 20, "third": "As", "third_percent": 13, "fourth": null, "fourth_percent": 0}, "nominal_atomic_percent": {"As": 13.0, "Ge": 20.0, "Te": 67.0}, "method": "One cell of this glass, which learned potentials quenched from the melt and DFT then relaxed. One cell's values scatter about the glass's. The melts were cooled under a load, which was chosen to bring six trial glasses near their measured densities. So fast a quench leaves more disorder than a real glass has, and the composition may really crystallise or unmix. VASP then calculated the cells in r²SCAN+rVV10 at one k-point, without spin. A cell counts as relaxed if no force is over 0.15 eV/Å. A learned potential proposes how the ions follow a strain or a field, and directions in which it slides are pinned. That can leave one cell's modulus a fifth too high. The moduli are Voigt's averages, an upper bound. Neighbours are counted within 0.4 Å of the sum of their covalent radii but not across four-membered rings, and their means are over the atoms. The mean bond length averages each kind of bond's median. The formation energy is from the elements' crystals and molecules, whose runs had their own cutoff and k-meshes, with no correction. The electrons' responses are plain r²SCAN's. The spectrum is of independent electrons on a finer mesh, with the empty bands raised by HSE06's shift. Tauc's line is fitted where α is 100,000 to 400,000 per cm. The index is at 1550 nm, from that spectrum alone. The index leaves out the defects' absorption, below the Tauc gap or under 0.25 eV in r²SCAN. A nearly gapless cell's index can be a fifth from the others'.", "check_against_measurements": {"summary": "Against measurements on chalcogenide films and glasses, this method's mean error, and its root-mean-square error in a change, were: density 3% low and 4% (32 cases, and 1 with no value); Young's modulus 14% low and 20% (32 cases); index 7% high and 11% (18 cases); dielectric constant κ 4% high and 24% (8 cases, and 2 with no value); Tauc gap 22% low and 29% (27 cases). Over amorphous materials of all sorts, they were 1% high and 2% for 50 bond lengths, and 1% high and 13% for 53 coordination numbers. Between like materials the Tauc gap did no better than predicting no change. There were too few cases to judge dielectric constant κ. No formation energy or thermal conductivity was compared.", "properties": {"density": {"bar": "met", "least_change_taken_as_resolved": "10%"}, "Young's modulus": {"bar": "missed, with an error in a change of 20%, against a bar of 13% and 44% for predicting no change", "least_change_taken_as_resolved": "22%"}, "refractive index": {"bar": "missed, with an error in a change of 11%, against a bar of 3.5% and 22% for predicting no change", "least_change_taken_as_resolved": "13%"}, "mean bond length": {"bar": "missed, with an error in a change of 2.7% among films, against a bar of 2% and 22% for predicting no change", "least_change_taken_as_resolved": "4%"}, "mean coordination number": {"bar": "missed, with an error in a change of 13% (15% among films), against a bar of 10% and 69% for predicting no change", "least_change_taken_as_resolved": "17%"}}, "failed": {"Tauc gap, between like materials": "an error in a change of 29%, against a bar of 9% and 24% for predicting no change"}}, "atoms_in_the_cell": {"As": 14, "Ge": 20, "Te": 68}, "density_g_per_cm3": 5.324, "youngs_modulus_gpa": 17.193, "mean_coordination": 2.627, "mean_bond_length_angstrom": 2.673, "formation_energy_ev_per_atom": 0.084, "bulk_modulus_gpa": 15.634, "shear_modulus_gpa": 6.529, "failures": [], "structure_from_the_learned_potential": {"cubic_cell_side_angstrom": 14.98, "positions_angstrom": {"As": [[9.498, 7.827, 7.476], [10.957, 10.639, 10.072], [7.349, 11.211, 9.045], [5.531, 6.656, 1.304], [2.428, 8.143, 8.492], [10.965, 2.093, 2.814], [4.555, 5.035, 8.724], [10.252, 8.933, 14.766], [6.49, 14.704, 0.013], [10.033, 12.771, 1.545], [0.063, 0.463, 13.139], [12.017, 4.645, 14.414], [12.554, 2.76, 4.644], [12.444, 1.911, 11.588]], "Ge": [[3.963, 8.073, 2.545], [1.222, 8.141, 14.179], [6.829, 9.624, 5.42], [2.361, 5.621, 11.977], [5.091, 3.601, 13.5], [11.292, 1.297, 6.212], [13.685, 13.373, 0.446], [13.502, 14.218, 9.389], [11.875, 2.18, 13.981], [8.681, 10.075, 10.762], [3.715, 0.33, 12.61], [7.574, 7.509, 2.398], [10.054, 10.326, 1.802], [6.701, 1.235, 7.483], [3.882, 13.863, 8.543], [9.591, 13.156, 8.34], [0.659, 0.752, 9.21], [13.084, 8.089, 2.275], [0.923, 11.787, 7.926], [8.154, 3.04, 0.42]], "Te": [[12.587, 4.916, 7.763], [8.414, 12.839, 5.919], [0.049, 8.223, 7.314], [11.36, 9.326, 3.803], [4.931, 9.689, 13.918], [9.591, 0.977, 14.582], [7.588, 7.055, 4.952], [9.469, 0.521, 4.426], [2.236, 13.99, 10.86], [11.597, 14.437, 11.183], [2.074, 6.395, 3.11], [5.06, 12.098, 3.251], [1.59, 2.587, 3.193], [11.678, 13.441, 3.497], [7.457, 4.877, 13.716], [8.376, 11.063, 13.139], [5.829, 1.572, 11.828], [0.68, 3.034, 6.81], [12.844, 5.121, 11.926], [12.166, 13.898, 7.048], [10.384, 6.701, 9.776], [0.288, 7.097, 11.428], [2.684, 5.827, 14.502], [10.305, 3.451, 11.583], [14.399, 0.994, 4.048], [8.175, 7.577, 11.272], [2.575, 0.213, 1.729], [3.977, 6.816, 6.788], [12.846, 8.566, 14.705], [13.1, 5.588, 3.089], [5.492, 12.201, 10.626], [9.721, 6.709, 1.118], [4.143, 9.421, 4.779], [8.623, 0.642, 9.156], [7.454, 10.081, 2.017], [1.4, 14.213, 7.075], [2.859, 9.796, 0.88], [5.672, 2.167, 0.89], [12.141, 8.524, 10.984], [1.032, 4.925, 8.788], [4.655, 6.406, 10.931], [11.437, 12.739, 14.314], [4.208, 13.489, 14.46], [1.69, 3.277, 11.036], [5.955, 14.112, 6.154], [2.68, 9.454, 12.289], [10.719, 2.725, 8.338], [3.303, 10.681, 8.237], [2.43, 13.07, 3.492], [4.799, 4.764, 2.951], [2.147, 2.03, 13.868], [14.302, 4.791, 0.734], [7.118, 3.429, 6.147], [13.876, 1.065, 0.529], [3.207, 2.326, 5.853], [4.318, 1.642, 8.582], [14.255, 11.745, 9.912], [6.255, 9.002, 8.046], [0.037, 10.543, 5.85], [6.629, 14.303, 2.608], [7.222, 4.801, 8.526], [14.02, 12.105, 2.644], [0.551, 12.913, 13.69], [0.508, 8.851, 2.936], [9.077, 3.93, 2.741], [10.907, 10.093, 7.501], [10.934, 6.17, 5.934], [7.552, 13.459, 12.021]]}}, "structure_relaxed_by_dft": {"cubic_cell_side_angstrom": 15.163, "positions_angstrom": {"As": [[9.622, 7.492, 7.256], [10.981, 11.013, 9.355], [7.283, 11.454, 9.257], [5.83, 6.79, 1.44], [2.372, 8.19, 8.668], [11.064, 2.095, 2.799], [4.641, 5.13, 9.085], [10.544, 8.796, 14.993], [6.565, 14.934, 15.094], [10.397, 12.704, 1.207], [0.163, 0.435, 13.225], [11.883, 4.2, 15.128], [12.639, 2.665, 4.678], [12.424, 2.072, 11.708]], "Ge": [[4.199, 8.206, 2.673], [1.45, 8.502, 14.489], [7.006, 9.801, 5.743], [2.37, 5.87, 12.271], [5.086, 3.463, 14.075], [11.348, 1.067, 6.119], [14.09, 13.416, 0.459], [13.505, 14.668, 9.167], [11.962, 1.928, 14.17], [8.991, 10.329, 10.664], [3.78, 0.355, 12.801], [7.892, 7.623, 2.573], [10.436, 10.289, 1.755], [6.347, 1.323, 7.489], [3.875, 14.175, 8.65], [8.976, 13.29, 8.336], [0.609, 0.907, 9.147], [13.584, 8.035, 2.214], [0.864, 11.874, 8.256], [8.206, 3.012, 0.62]], "Te": [[12.458, 4.592, 7.755], [7.919, 13.218, 5.886], [0.249, 8.161, 7.11], [11.858, 9.298, 3.738], [5.178, 9.95, 14.384], [9.622, 0.932, 14.805], [7.676, 7.152, 5.214], [9.513, 0.452, 4.282], [2.316, 14.255, 11.055], [11.635, 14.855, 11.043], [2.354, 6.504, 3.271], [5.046, 12.206, 3.337], [1.409, 2.541, 3.319], [11.803, 13.516, 3.278], [7.453, 4.827, 14.096], [8.942, 11.176, 13.133], [5.91, 1.657, 12.225], [0.424, 3.089, 7.134], [11.837, 5.448, 12.806], [12.329, 13.912, 6.886], [11.113, 7.109, 9.863], [0.455, 7.423, 11.412], [2.661, 6.039, 14.833], [10.242, 3.55, 11.628], [14.43, 0.887, 4.024], [8.806, 7.794, 11.239], [2.608, 0.31, 1.747], [4.296, 6.978, 7.135], [13.159, 8.552, 14.848], [13.844, 5.462, 2.843], [5.706, 12.399, 11.102], [9.982, 6.618, 1.296], [4.336, 9.655, 4.88], [8.072, 0.48, 9.227], [7.852, 10.212, 2.237], [1.465, 14.272, 7.237], [2.998, 9.965, 1.068], [5.798, 2.042, 1.245], [12.756, 9.36, 10.28], [0.586, 5.391, 9.191], [4.769, 6.506, 11.293], [12.018, 12.637, 14.311], [4.234, 13.748, 14.742], [1.462, 3.583, 11.33], [5.528, 14.629, 5.835], [3.074, 9.588, 12.584], [10.599, 2.546, 8.171], [3.224, 10.736, 8.554], [2.346, 13.227, 3.355], [5.108, 4.92, 3.091], [2.176, 2.122, 13.982], [14.444, 4.727, 0.285], [6.989, 3.574, 6.359], [14.066, 0.951, 0.431], [2.888, 2.391, 6.033], [4.057, 1.761, 8.749], [14.347, 12.367, 10.216], [6.137, 9.088, 8.272], [15.097, 10.73, 6.127], [7.251, 13.734, 2.119], [7.239, 4.775, 8.816], [14.289, 12.224, 2.722], [0.849, 13.145, 13.883], [0.706, 8.958, 3.084], [9.166, 3.939, 2.918], [10.242, 10.077, 6.989], [11.433, 6.251, 5.757], [7.876, 13.588, 12.33]]}}, "run_times": ["melt and quench on a learned NEP in LAMMPS, and an anneal on PET-MAD-S 1.6, 6 runs (98 to 102 atoms): 897 to 1,149 s each on 4 vCPUs (AMD EPYC).", "r²SCAN+rVV10 relaxation in VASP, 6 runs (98 to 102 atoms): 806 to 1,910 s each on 16 vCPUs (AMD EPYC, Intel Xeon).", "r²SCAN response to a field in VASP, 4 runs (98 to 102 atoms): 1,961 to 3,389 s each on 16 vCPUs (AMD EPYC, Intel Xeon).", "r²SCAN+rVV10 force constants in VASP, 4 runs (98 to 102 atoms): 547 to 1,022 s each on 16 vCPUs (AMD EPYC, Intel Xeon).", "r²SCAN+rVV10 elastic constants in VASP, 6 runs (98 to 102 atoms): 855 to 1,613 s each on 16 vCPUs (AMD EPYC, Intel Xeon).", "HSE06 levels in VASP, 4 runs (98 to 102 atoms): 203 to 274 s each on 16 vCPUs (AMD EPYC, Intel Xeon).", "r²SCAN optical spectrum in VASP, 4 runs (98 to 102 atoms): 563 to 1,062 s each on 16 vCPUs (AMD EPYC, Intel Xeon)."]}